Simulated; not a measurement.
{"formula": "B4PoO8", "space_group": "C2/c", "property": "relaxed structure and formation energy", "method": {"name": "r²SCAN", "program": "our DFT code", "known_error": "On oxides and halides in our tests, it missed measured formation enthalpies by 0.07 eV per atom and volumes by 1% on average."}, "notes": ["A learned potential took the relaxation's first steps, and DFT finished it. No distortion of lower symmetry was looked for, except any that an order of spins or orbitals brings, so the crystal may be unstable against one.", "The values with spin–orbit coupling rest on a further run, with no atom moved. All the others leave it out. In our tests on six compounds, our DFT code and VASP differed by 0.01 eV per atom on average in the coupling's effect on the formation energy.", "The hull is built from a list of measured and predicted phases of these elements, in the same method. Most of those were relaxed by a learned potential and then loosely by DFT, which in a few left the potential's cell as it was.", "Without spin–orbit coupling, which lowers free atoms of Tl, Pb, Bi and Po, the cohesive energy is too high.", "The density takes Po's mass number as 209.", "A label such as B1 counts that element's sites, in the structure's order.", "Our list of phases has no other structure of this formula, so none was compared.", "Nearly all the compounds of Po from which the hull is built are copies of like elements' compounds, so a missing competing phase is likelier than usual.", "Polonium has no stable isotope, so this crystal is radioactive.", "Without spin–orbit coupling, the gap in r²SCAN of a compound of Pb, Bi or Po can be far wider than the real one, as it is in PbTe and Bi₂Te₃.", "With spin–orbit coupling a gap in r²SCAN is usually too narrow, so it needn't be nearer the real one than the gap without."], "structure": {"cell": {"a": 15.864, "b": 4.24, "c": 7.359, "beta": 114.6}, "sites": [["B", "8f", 0.1406, 0.1828, 0.4933], ["B", "8f", 0.1956, 0.3036, 0.202], ["Po", "4e", 0, 0.5974, 0.25], ["O", "8f", 0.0506, 0.2717, 0.487], ["O", "8f", 0.1325, 0.3068, 0.3006], ["O", "8f", 0.1564, 0.1484, 0.0127], ["O", "8f", 0.2161, 0.3546, 0.667]], "relaxed_in": "r²SCAN", "before_relaxation": {"source": "a guess, made by putting other elements into another crystal's structure, with its cell estimated from like compounds, by learned potentials and a fit to DFT's volumes", "space_group": "C2/c", "cell": {"a": 15.883, "b": 4.236, "c": 7.335, "beta": 114.62}, "sites": [["B", "8f", 0.1414, 0.1813, 0.4934], ["B", "8f", 0.1958, 0.3059, 0.2008], ["Po", "4e", 0, 0.6038, 0.25], ["O", "8f", 0.0511, 0.2695, 0.4871], ["O", "8f", 0.1326, 0.306, 0.3001], ["O", "8f", 0.1569, 0.1496, 0.0118], ["O", "8f", 0.2163, 0.3528, 0.6673]]}}, "values": {"formation_energy_eV_per_atom": -2.233, "energy_above_hull_meV_per_atom": 0, "cohesive_energy_eV_per_atom": 6.05, "band_gap_eV": 4.38, "gap_is_direct": false, "least_direct_gap_eV": 4.54, "density_g_per_cm3": 5.61, "volume_Å3_per_atom": 8.66, "magnetic_order": "none", "formation_energy_with_spin_orbit_eV_per_atom": -2.181, "band_gap_with_spin_orbit_eV": 3.4, "least_direct_gap_with_spin_orbit_eV": 3.4, "dimensions_of_bonding": 3, "is_polar": false, "nearest_neighbours_Å": {"B–O": 1.42, "Po–O": 2.1}, "neighbours": {"B1 and B2": "4 O at 1.42 to 1.53 Å", "Po": "8 O at 2.10 to 2.66 Å", "O1": "1 B at 1.46 Å and 2 Po at 2.10 and 2.45 Å", "O2": "2 B at 1.46 and 1.47 Å (132° apart) and 1 Po at 2.33 Å", "O3": "2 B at 1.42 and 1.43 Å (123° apart) and 1 Po at 2.66 Å", "O4": "3 B (1 at 1.49, 1 at 1.52 and 1 at 1.53 Å)"}, "shortest_distances_of_other_pairs_Å": {"B–Po": 2.82, "Po–Po": 3.77}, "lowest_mixture_of_other_formulas": [{"formula": "B2O3", "space_group": "P3_121", "share_of_atoms": 0.769, "formation_energy_eV_per_atom": -2.544, "structure_is_from": "the Materials Project"}, {"formula": "PoO2", "space_group": "Pbca", "share_of_atoms": 0.231, "formation_energy_eV_per_atom": -1.09, "structure_is_by_analogy": true}], "energy_above_that_mixture_meV_per_atom": -25}, "notes_on_the_results": {"notes": ["Through its 4 O, B1 shares an edge with 1 Po, and corners with 4 B (B–O–B 116 to 132°) and 2 Po. Through its 4 O, B2 shares corners with 6 B (B–O–B 116 to 132°) and 2 Po. Through its 8 O, Po shares edges with 2 B and 2 Po, and corners with 8 B.", "The formation energy is relative to α-rhombohedral B, simple cubic Po and O₂ molecules.", "The PoO₂ in the mixture lies 73 meV per atom below a measured form, which is in space group Fm-3m (COD 1534201).", "The relaxed crystal is itself among the listed phases, one built by analogy with a form of ThB₄O₈.", "No moments survive from a start with parallel spins.", "The band gap is indirect, from the zone-boundary point k = (1, 0, 0) to the zone-boundary point k = (0.5, 0.5, −0.5). The least direct gap lies at the zone-boundary point k = (0.5, 0.5, −0.5). Here k is in the reciprocal axes of the conventional cell."]}, "run_times": {"relaxation_and_ground_state": ["The learned potential PET-MAD, first guess at the structure, which DFT may not use (26 atoms): 11 s on 4 vCPUs (AMD EPYC).", "Our DFT code, r²SCAN single point, 2 runs (26 atoms): 14 s (200 k-points) and 20 s (48 k-points, spin-polarised) on 16 vCPUs (Intel Xeon).", "Our DFT code, r²SCAN single point (26 atoms, 24 k-points): 13 s on 4 vCPUs (Intel Xeon).", "Our DFT code, r²SCAN relaxation (26 atoms, 48 k-points, 8 steps): 48 s on 16 vCPUs (Intel Xeon).", "Our DFT code, r²SCAN single point with band energies (26 atoms, 48 k-points, bands at 92 k-points): 18 s on 16 vCPUs (Intel Xeon).", "Our DFT code, r²SCAN single point with band energies (26 atoms, 48 k-points, bands at 20 k-points): 39 s on 4 vCPUs (Intel Xeon).", "Our DFT code, r²SCAN+SOC single point with band energies, 2 runs (26 atoms, 24 k-points): 51 s (bands at 12 k-points) and 6.8 min (with a search for the band edges over many further k-points) on 16 vCPUs (Intel Xeon).", "Together these used 2.5 vCPU-hours."]}}